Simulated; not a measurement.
{"formula": "GaN", "space_group": "P6_3mc", "property": "point defect", "of": {"defect": "O on N's site"}, "method": {"name": "HSE06 supercell at one k-point, with the atoms relaxed from where r²SCAN left them after a search in PBEsol, and corrected for its size, with r²SCAN's changes of energy in a larger supercell of 140 atoms", "program": "VASP 6.6.1, with our DFT code for the band gap and the permittivities, and pydefect 0.10.1 for the correction", "known_error": "Twenty donors' levels were 0.13 eV from measured ones on average, but the eight deeper than 0.1 eV were 0.3 off and the worst 1.2; those tests had no larger supercell and no relaxation in the hybrid."}, "notes": ["Charges from +1 to −1 were calculated, in a supercell of 72 atoms whose images lie 9.5 Å apart. There, at one mean-value k-point, away from Γ, VASP relaxed ten defect structures with PBEsol, and then, with r²SCAN, the best at each charge that the defect held. A relaxation stops, often at its first step in the second functional, once it is predicted to gain under 4 meV more in the first or 8 meV in the second, and that gain is counted. One that runs out of steps may have up to 50 meV left. The size correction (after Kumagai and Oba) uses a static permittivity of 9.6 to 10.6 by axis.", "A DX centre isn't ruled out, since the search has missed that deep state of charge −1 in other such donors. Only the nearest neighbours are listed, so longer bonds may be left out.", "The remaining notes are on the crystal's structure and ground state.", "The gap in r²SCAN is typically 20 to 30% too narrow, by our tests."], "caution": "Some of these results are doubtful; see the notes after them.", "values": {"host_band_gap_eV": 3.2, "stable_charges": [1, 0], "further_charges_may_be_stable": true, "transition_levels": [{"charges": "+1/0", "above_valence_band_eV": 3.17, "below_conduction_band_eV": 0.03, "kind": "shallow donor"}]}, "measured": ["Measured on GaN (P63mc): defect level below the conduction band 33.21 meV (for O, donor).", "Measured on GaN (P63mc): defect level below the conduction band 32.6 meV (for O, donor, tentative impurity identification, optical measurements).", "Measured on GaN (wurtzite, P63mc): defect level below the conduction band 32.3 meV (for O, 4.2 K, neutral donor binding energy, two-electron satellite magneto-luminescence).", "Measured on GaN (P63mc): defect level below the conduction band 32.6 meV, or 0.0326 eV (for O, donor, tentative impurity identification, optical measurements).", "Measured on GaN (P63mc): defect level below the conduction band 32.6 meV (for O, shallow donor, tentative O assignment, optical measurements).", "Measured on GaN (P63mc): defect level below the conduction band 33.5 meV (single crystal, for O, donor, two-electron PL spectra)."], "structure": {"cell": {"a": 3.183, "c": 5.183}, "sites": [["Ga", "2b", "1/3", "2/3", 0], ["N", "2b", "1/3", "2/3", 0.3768]], "relaxed_in": "r²SCAN", "starting_structure": "a calculated one from the Materials Project"}, "ground_state": {"method": "r²SCAN", "program": "our DFT code", "energy_above_hull_meV_per_atom": 0, "magnetic_order": "none"}, "notes_on_the_results": {"notes": ["VASP then relaxed the perfect cell and three of the defect's structures in HSE06, on the same lattice. The perfect cell's atoms hardly moved. The valence-band top is the perfect cell's highest level, moved by r²SCAN's step from its k-point to the true top, and the gap of 3.2 eV is HSE06's by our DFT code.", "With r²SCAN, VASP also relaxed the states that are stable or nearly so in a larger supercell, of 140 atoms whose images lie 12.2 Å apart, and corrected them likewise. That changed their energies by 0.00 eV at +1. HSE06 wasn't run in that cell, and its energies at those charges are given the same changes.", "As the Fermi level rises through the gap, the defect's charge goes from +1 to 0. (+1/0) is shallow: no deeper state of its electron was found, and a hydrogen-like model with a calculated band mass of 0.19 free-electron masses binds it by roughly 0.027 eV. No negative state was found to be stable in the gap.", "Counting from the valence-band top, the study from r²SCAN's energies, in the same gap, has (+1/0) shallow, about 0.027 eV from the conduction-band bottom by a hydrogen-like model.", "At a charge of +1, it has 4 Ga at 2.03 Å, where N had 4 Ga at 1.95 Å.", "The defect's own relaxation in HSE06 gained 0.01 eV at +1, 0.01 eV at 0 and 0.06 eV at −1.", "A shallow level's depth isn't the hybrid's own, since the model takes its mass and permittivity from the study in r²SCAN. HSE06 often makes so wide a gap too narrow, by a few tenths of an eV or, in the widest, by over 2 eV, so levels may lie further from one edge or both than is given, and one just inside the true gap may be missed."]}, "run_times": {"this_property": ["Our DFT code, r²SCAN single point (4 atoms, 245 k-points): 5 s on 4 vCPUs (AMD EPYC).", "Our DFT code, HSE06 single point (4 atoms, 245 k-points): 9 s on 16 vCPUs (AMD EPYC).", "Our DFT code, r²SCAN single point with band energies (4 atoms, 486 k-points, bands at 4 k-points): 3 s on 4 vCPUs (AMD EPYC).", "Our DFT code, r²SCAN DFPT Γ-point phonons, permittivity and Born charges with their ground state (4 atoms, 486 k-points, 486-point k-mesh for the density and further k-points of its own for the field's response): 17 s on 4 vCPUs (AMD EPYC).", "pydefect, finite-size charge corrections, 12 runs: 1 to 3 s each on 4 vCPUs (AMD EPYC), summing to 25 s.", "Its runs, timed or not, include those on the perfect crystal, and the semilocal search for the defect's structures."]}}